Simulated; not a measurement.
{"formula": "EuNi4B", "space_group": "P6/mmm", "property": "plasma frequency and Fermi velocity", "method": {"name": "r²SCAN", "program": "The DFT code and BoltzTraP2 26.3.1", "known_error": "In our tests on 28 metals, its plasma frequencies missed the measured ones by 13% in the median and were mostly too high, most of all in the magnets Fe and FeSn, at 1.7 and 2.6 times the measured."}, "notes": ["BoltzTraP2 interpolated the bands from 126 irreducible k-points. The sums over the Fermi surface are at 300 K, without spin–orbit coupling. The plasma frequency is Drude's, unscreened. All electrons are taken to have one mean free path λ, which isn't calculated. Correlations that make electrons heavier are left out.", "These are the figures of the magnetic order that is given, and can change much with that order.", "The remaining notes are on the crystal's structure and ground state.", "r²SCAN puts Eu's filled 4f levels too high, which narrows the gap of a compound of divalent Eu or closes it, and its volume can be 5% too small. It also binds trivalent Eu too weakly, by about 0.6 eV for each Eu atom beyond its usual error, in our test against measurement.", "r²SCAN can choose the wrong magnetic order in a metal."], "values": {"plasma_frequency_eV": 2.73, "rms_fermi_velocity_1e5_m_per_s": 1.84, "resistivity_times_mean_free_path_1e-16_ohm_m2": 16.7, "lowest_plasma_frequency_eV": 2.2, "highest_plasma_frequency_eV": 3.56, "resistivity_times_mean_free_path_along_best_axis_1e-16_ohm_m2": 11.5, "resistivity_times_mean_free_path_along_worst_axis_1e-16_ohm_m2": 21.6, "spin_polarisation_of_current_percent": -39}, "structure": {"cell": {"a": 5.041, "c": 6.825}, "sites": [["Eu", "1a", 0, 0, 0], ["Eu", "1b", 0, 0, 0.5], ["Ni", "2c", "1/3", "2/3", 0], ["Ni", "6i", 0.5, 0, 0.2945], ["B", "2d", "1/3", "2/3", 0.5]], "relaxed_in": "r²SCAN", "starting_structure": "a calculated one from the Materials Project"}, "ground_state": {"method": "r²SCAN", "program": "dft", "energy_above_hull_meV_per_atom": 0, "magnetic_order": "ferromagnetic"}, "notes_on_the_results": {"notes": ["The plasma frequency is 2.20 eV in the ab plane and 3.56 along c, with a root mean square of 2.73.", "The resistivity times λ is 21.6 × 10⁻¹⁶ Ω m² in the ab plane and 11.5 along c, with a harmonic mean of 16.7.", "The mean plasma frequency is 1.51 eV for the majority spin and 2.27 eV for the minority spin, which add in squares. In these sums the two spins have 0.88 and 0.17 states per eV and atom, with root-mean-square velocities of 1.11 and 3.81 × 10⁵ m/s. With one relaxation time, the current's spin polarisation is 39%, in favour of the minority spin.", "The remaining notes are on the crystal's structure and ground state.", "One structure of this formula that might lie lower, EuNi₄B (structure by analogy, space group Imma, with 36 atoms in its primitive cell), went uncalculated, so the energy above the hull may be too low."]}, "run_times": {"this_property": ["r²SCAN single point with band energies, 3 runs (12 atoms, 800 k-points, spin-polarised): from 17 s (bands at 48 k-points) to 41 s (bands at 320 k-points) on 16 vCPUs (AMD EPYC), summing to 79 s.", "BoltzTraP2, band interpolation and Boltzmann transport, 2 runs (12 atoms, 28 bands): 7 s (48 irreducible k-points) and 8 s (126 irreducible k-points) on 4 vCPUs (Intel Xeon).", "Together these used 22 vCPU-minutes."]}}